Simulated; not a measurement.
{"formula": "HgSiAsH", "space_group": "P3m1", "property": "band gap", "method": {"name": "HSE06, without phonons or spin–orbit coupling, but for the values that name the coupling", "program": "dft", "known_error": "In our tests on 150 semiconductors to which it gave 1 to 4 eV, HSE06 missed the measured gap by 0.3 eV on average, and was up to about 1 eV too narrow in ionic ones."}, "notes": ["The change that spin–orbit coupling makes to the gap is from HSE06 made self-consistent with it.", "In our tests on 16 gaps under 4 eV, HSE06 with the coupling was 0.2 eV narrower than measured on average, and it can be 1 eV narrower in an ionic crystal."], "caution": "The crystal's structure or ground state is in some doubt; see the notes after the results.", "structure": {"cell": {"a": 3.631, "c": 7.855}, "sites": [["Hg", "1a", 0, 0, 0], ["Si", "1b", "1/3", "2/3", 0.4721], ["As", "1c", "2/3", "1/3", 0.6078], ["H", "1b", "1/3", "2/3", 0.2822]], "relaxed_in": "r²SCAN+rVV10", "starting_structure": "a calculated one from the Alexandria database"}, "values": {"band_gap_eV": 1.85, "gap_type": "indirect", "valence_top_at": "K", "conduction_bottom_at": "M", "least_direct_gap_eV": 2.37, "least_direct_gap_at": "L", "band_gap_with_spin_orbit_eV": 1.78, "least_direct_gap_with_spin_orbit_eV": 2.31}, "ground_state": {"method": "r²SCAN+rVV10", "program": "dft", "energy_above_hull_meV_per_atom": 83, "band_gap_eV": 1.72, "band_gap_with_spin_orbit_eV": 1.65, "magnetic_order": "none"}, "notes_on_the_results": {"notes": ["The remaining notes are on the crystal's structure and ground state.", "The crystal's relaxation moved far from the starting structure.", "The crystal's relaxation began in space group Cm with 4 atoms in the primitive cell, and ended within 0.03 Å of the higher symmetry of space group P3m1."]}, "run_times": {"this_property": ["HSE06 single point with band energies, 2 runs (4 atoms): 11 s (50 k-points, bands at 3 k-points) and 21 s (144 k-points, bands at 4 k-points) on 16 vCPUs (Intel Xeon).", "HSE06+SOC single point with band energies (4 atoms, 50 k-points, bands at 3 k-points): 25 s on 16 vCPUs (AMD EPYC).", "Together these used 15 vCPU-minutes."]}}